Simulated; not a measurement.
{"material": "amorphous SiO₂/largely crystalline HfO₂ with an oxide layer of 50% La and 50% Lu, at 3.6×10¹⁴ cations/cm²", "family": "thinner and thicker dipole layers between amorphous silica and largely crystalline hafnia", "design": {"dopant": "Lu", "codopant": "La", "share": 50, "cations": 4}, "added_cations_1e14_per_cm2": {"La": 1.81, "Lu": 1.81}, "method": "Learned potentials made this structure. NEP89 quenched the two films, and PET-MAD relaxed them, and then, with every mass set to 25 u, melted the middle of the stack at 5000 K, held it at 3200 K for 4.5 ps, cooled it to 1400 K in 9 ps and then to 100 K, and relaxed it. r²SCAN at 500 eV (PAW, Γ point, dipole correction) then relaxed it for up to 12 steps, towards 0.12 eV/Å. Atoms tagged 0 stayed where the potentials put them, and those tagged 2 moved as one body. The undoped stacks' and crystalline oxides' values were calculated beforehand in the DFT code, with the same PAW files. A threshold shift is the vacuum step of a blank, which is the same stack with a layer of HfO₂, less this stack's. The blank's layer has as many cations as this one. What HSE06 adds to the blank is taken from a blank with eight. No cell was tested for whether bonds still join the silica to the hafnia.", "check_against_measurements": "At this dose the method failed its check. With La, Al and Y, mean shifts from the blank were 0.165 V off, where predicting no shift gives 0.166, though the three came out in the measured order. From the stack with no layer, which wasn't the check's zero, they were 0.05 V off. The measured values were interpolated or scaled from other doses, and the other elements and quantities are unchecked at this one. Measured with La alone, in other stacks: −55 mV for each 10¹⁴/cm² (Suarez-Segovia et al., IEEE Electron Device Letters), and −0.35 V from a cap of unknown dose (Sato et al., VLSI Symposium 2008). No measured shift was compared for Lu.", "limits": "There is no silicon channel, gate metal or fixed charge, and the layer was put at the interface by hand. The potentials have no explicit long-range electrostatics. PET-MAD's energies favour large dipoles more than r²SCAN's do, so it probably exaggerates differences between layers. The slab's free faces can set its gap. The melt's height is fixed by an assumed volume for each oxide, which the added thickness mostly repeats.", "note": "This is one small glass. Its step scatters from glass to glass by 0.6 to 1.2 V, depending on the layer, so only the mean of many is a prediction. A state's shares are as the DFT code divides it among the atoms, and another division would give other shares.", "zero_of_the_shifts": "The blank only adds HfO₂ to HfO₂, which should shift nothing, yet its vacuum step lies 0.21 ± 0.05 V from that of the stack with no layer, for an unknown cause. So the zero of these shifts is unsure by about that much, and those from the blank were mostly more negative than the measured ones.", "threshold_shift_of_all_cells_V": {"mean": -0.319, "standard_error": 0.07, "cells": 128, "mean_from_the_stack_with_no_layer": -0.106}, "r2SCAN": {"vacuum_step_hafnia_less_silica_eV": -0.297, "slab_gap_eV": 4.059, "highest_filled_state_shares": {"O": 0.95, "Si": 0.0, "Hf": 0.05, "Lu": 0.0, "La": 0.0}, "lowest_empty_state_shares": {"O": 0.58, "Si": 0.31, "Hf": 0.01, "Lu": 0.01, "La": 0.09}, "threshold_shift_V": -1.568, "largest_force_left_eV_per_angstrom": 0.12, "dopants": {"La": {"effective_coordination_number": 4.75, "oxygen_bond_angstrom": 2.399, "share_of_its_oxygens_on_Si": 0.8, "share_of_its_oxygens_on_Hf": 0.4}, "Lu": {"effective_coordination_number": 4.94, "oxygen_bond_angstrom": 2.193, "share_of_its_oxygens_on_Si": 0.64, "share_of_its_oxygens_on_Hf": 0.55}}, "Si_O_Si_bridges": 40, "oxygens_on_one_Si": 15, "O_O_bonds": 0}, "structure_from_the_learned_potentials": {"cell_angstrom": [10.5, 10.5, 28.0], "elements": "O Si O O Si Si O O O O O Si O Si O Si O O Si O O O O Si Si O Si O Si O Si O O O Si Si O O Si O O O Si O Si O Si Si Si O O O Si Si O O O Si O O O O O O O Si O O O O O O O O O Hf Hf O O O O O O O O Hf O O O O O O O Hf O O O O O O Hf Hf O O O O Hf O Hf Hf O O O Hf Hf O O O O Hf O O O Hf O Hf O O O Hf Hf Hf O Hf O Hf O Hf Hf Hf Hf O O Hf Lu O O O La O La Lu O O", "tags": "1000001100100110001011011011110010101011100100010011000011100010000010102122111222221221122212122111122111111221111212211121222222222211112211111111111111", "positions_angstrom": [[8.361, 9.427, 9.703], [5.124, 1.172, 6.288], [5.323, 3.706, 8.626], [8.865, 1.651, 5.991], [7.66, 2.62, 6.51], [10.136, 1.412, 6.962], [2.748, 9.037, 12.847], [3.782, 0.545, 10.389], [8.237, 4.099, 6.258], [4.528, 6.225, 8.632], [0.855, 7.59, 12.269], [8.641, 9.618, 8.118], [7.549, 8.554, 5.267], [2.312, 8.177, 11.573], [4.46, 2.622, 14.893], [0.167, 6.698, 8.652], [8.772, 8.165, 7.416], [3.753, 8.69, 9.094], [2.935, 10.017, 9.481], [9.89, 0.076, 7.84], [8.855, 3.846, 10.161], [1.671, 8.968, 15.429], [0.75, 8.021, 7.856], [0.044, 6.29, 11.576], [7.838, 8.251, 13.668], [2.434, 0.303, 8.152], [7.147, 8.816, 10.635], [7.73, 8.196, 12.001], [2.808, 5.202, 11.36], [3.292, 4.416, 10.022], [5.025, 7.752, 8.677], [9.002, 6.321, 5.448], [6.042, 1.932, 10.402], [10.246, 2.674, 7.99], [0.069, 1.899, 12.356], [6.013, 2.256, 8.823], [9.381, 8.758, 14.052], [3.163, 4.462, 7.229], [9.831, 2.805, 9.576], [6.808, 4.182, 14.57], [6.101, 9.957, 11.02], [3.552, 1.296, 5.908], [1.809, 5.321, 6.927], [7.382, 6.854, 14.284], [9.44, 5.14, 6.476], [1.423, 5.681, 8.48], [2.34, 0.419, 6.542], [5.934, 3.091, 15.398], [8.935, 7.883, 5.808], [7.305, 10.165, 7.394], [1.829, 9.243, 10.42], [9.331, 5.764, 12.423], [4.047, 4.688, 8.621], [1.264, 8.144, 6.307], [5.156, 1.198, 7.926], [0.493, 4.634, 6.206], [6.271, 7.781, 9.732], [5.174, 0.753, 11.215], [0.015, 1.817, 10.631], [9.471, 5.82, 7.954], [0.996, 1.225, 6.137], [10.416, 8.448, 5.404], [3.437, 4.57, 12.676], [2.024, 6.709, 6.06], [6.22, 2.295, 5.798], [6.49, 9.203, 6.346], [7.465, 2.416, 8.114], [5.609, 8.139, 7.201], [10.187, 6.979, 10.141], [2.268, 9.375, 6.02], [1.17, 5.163, 11.346], [5.518, 10.246, 5.611], [4.455, 5.189, 22.683], [8.452, 5.16, 18.019], [6.939, 10.438, 20.916], [8.414, 3.438, 22.302], [9.39, 3.471, 18.653], [2.713, 3.119, 17.823], [2.028, 4.73, 15.37], [1.689, 3.435, 20.917], [4.457, 8.687, 22.68], [6.936, 3.439, 20.92], [9.662, 3.447, 20.715], [4.457, 1.688, 22.68], [5.787, 3.78, 16.868], [5.824, 5.189, 21.21], [4.415, 10.44, 20.723], [1.318, 2.792, 12.738], [9.123, 2.419, 12.925], [1.69, 6.935, 20.919], [2.015, 1.683, 22.73], [9.709, 1.69, 22.669], [8.047, 10.346, 16.93], [0.576, 5.185, 21.202], [0.723, 6.912, 17.217], [7.269, 8.689, 22.731], [2.014, 5.183, 22.732], [8.291, 1.852, 18.616], [3.229, 8.377, 18.291], [5.292, 10.007, 16.765], [9.291, 0.108, 18.609], [0.579, 8.684, 21.2], [4.411, 6.94, 20.724], [5.628, 5.183, 19.162], [0.341, 5.15, 19.082], [6.759, 1.685, 15.266], [4.388, 10.329, 18.507], [5.167, 1.679, 18.957], [9.545, 6.963, 18.485], [0.58, 1.684, 21.199], [7.27, 1.687, 22.73], [3.126, 6.841, 11.182], [0.318, 8.755, 19.031], [7.002, 8.743, 17.4], [2.634, 3.325, 14.17], [2.015, 8.686, 22.73], [0.078, 0.074, 16.966], [6.938, 6.938, 20.92], [1.692, 10.436, 20.914], [1.542, 5.0, 17.268], [0.102, 3.414, 17.022], [1.815, 1.801, 15.255], [9.708, 5.19, 22.676], [4.549, 3.571, 18.508], [9.71, 8.687, 22.671], [8.415, 6.936, 22.304], [4.41, 3.443, 20.725], [9.662, 6.939, 20.715], [7.268, 5.188, 22.733], [3.16, 3.434, 22.309], [8.416, 10.436, 22.3], [5.827, 1.687, 21.209], [9.665, 10.439, 20.715], [3.162, 10.434, 22.306], [5.669, 8.736, 19.079], [0.872, 9.158, 13.725], [0.329, 1.682, 19.079], [4.581, 6.894, 18.591], [3.161, 6.934, 22.309], [5.828, 8.688, 21.208], [1.383, 1.736, 17.157], [4.975, 1.071, 12.739], [3.31, 5.479, 18.071], [1.52, 8.898, 17.399], [7.233, 5.754, 16.171], [5.781, 7.046, 16.991], [8.442, 7.425, 16.809], [8.31, 8.726, 18.943], [8.828, 0.611, 14.99], [6.981, 9.565, 14.235], [7.776, 4.236, 12.397], [5.268, 0.302, 14.686], [2.595, 0.231, 17.784], [0.222, 0.411, 13.027]]}, "structure_after_r2SCAN": {"cell_angstrom": [10.5, 10.5, 28.0], "elements": "O Si O O Si Si O O O O O Si O Si O Si O O Si O O O O Si Si O Si O Si O Si O O O Si Si O O Si O O O Si O Si O Si Si Si O O O Si Si O O O Si O O O O O O O Si O O O O O O O O O Hf Hf O O O O O O O O Hf O O O O O O O Hf O O O O O O Hf Hf O O O O Hf O Hf Hf O O O Hf Hf O O O O Hf O O O Hf O Hf O O O Hf Hf Hf O Hf O Hf O Hf Hf Hf Hf O O Hf Lu O O O La O La Lu O O", "tags": "1000001100100110001011011011110010101011100100010011000011100010000010102122111222221221122212122111122111111221111212211121222222222211112211111111111111", "positions_angstrom": [[8.332, 9.468, 9.697], [5.124, 1.172, 6.288], [5.323, 3.706, 8.626], [8.865, 1.651, 5.991], [7.66, 2.62, 6.51], [10.136, 1.412, 6.962], [2.723, 9.143, 12.838], [3.77, 0.581, 10.331], [8.237, 4.099, 6.258], [4.528, 6.225, 8.632], [0.868, 7.655, 12.242], [8.641, 9.618, 8.118], [7.549, 8.554, 5.267], [2.332, 8.233, 11.589], [4.165, 2.688, 14.817], [0.167, 6.698, 8.652], [8.772, 8.165, 7.416], [3.753, 8.69, 9.094], [2.93, 10.018, 9.473], [9.89, 0.076, 7.84], [8.81, 3.993, 10.106], [1.512, 9.234, 15.328], [0.75, 8.021, 7.856], [0.058, 6.372, 11.553], [7.766, 8.292, 13.627], [2.434, 0.303, 8.152], [7.117, 8.855, 10.615], [7.706, 8.233, 11.963], [2.8, 5.27, 11.341], [3.313, 4.447, 10.033], [5.025, 7.752, 8.677], [9.002, 6.321, 5.448], [6.068, 1.918, 10.38], [10.246, 2.674, 7.99], [-0.076, 2.021, 12.29], [6.013, 2.256, 8.823], [9.287, 8.854, 13.986], [3.163, 4.462, 7.229], [9.722, 2.884, 9.541], [6.474, 4.331, 14.44], [6.042, 9.962, 11.013], [3.552, 1.296, 5.908], [1.809, 5.321, 6.927], [7.331, 6.838, 14.131], [9.44, 5.14, 6.476], [1.423, 5.681, 8.48], [2.34, 0.419, 6.542], [5.646, 3.2, 15.263], [8.935, 7.883, 5.808], [7.305, 10.165, 7.394], [1.826, 9.264, 10.409], [9.396, 5.875, 12.468], [4.047, 4.688, 8.621], [1.264, 8.144, 6.307], [5.156, 1.198, 7.926], [0.493, 4.634, 6.206], [6.269, 7.788, 9.723], [5.145, 0.785, 11.17], [-0.178, 1.852, 10.594], [9.471, 5.82, 7.954], [0.996, 1.225, 6.137], [10.416, 8.448, 5.404], [3.369, 4.65, 12.68], [2.024, 6.709, 6.06], [6.22, 2.295, 5.798], [6.49, 9.203, 6.346], [7.465, 2.416, 8.114], [5.609, 8.139, 7.201], [10.156, 7.034, 10.117], [2.268, 9.375, 6.02], [1.172, 5.261, 11.252], [5.518, 10.246, 5.611], [4.098, 5.474, 22.519], [8.094, 5.404, 17.893], [6.583, 10.723, 20.752], [8.057, 3.723, 22.138], [9.052, 3.729, 18.496], [2.378, 3.402, 17.67], [1.72, 4.96, 15.198], [1.333, 3.72, 20.753], [4.1, 8.972, 22.516], [6.58, 3.724, 20.756], [9.305, 3.732, 20.551], [4.101, 1.973, 22.516], [5.485, 3.942, 16.717], [5.468, 5.474, 21.046], [4.058, 10.725, 20.559], [1.2, 2.913, 12.57], [9.006, 2.565, 12.898], [1.333, 7.22, 20.755], [1.658, 1.968, 22.566], [9.353, 1.975, 22.505], [7.739, 10.572, 16.786], [0.219, 5.47, 21.038], [0.396, 7.198, 17.053], [6.912, 8.974, 22.567], [1.657, 5.468, 22.568], [7.958, 2.11, 18.447], [2.891, 8.668, 18.203], [4.983, 10.234, 16.644], [8.952, 0.358, 18.459], [0.222, 8.969, 21.036], [4.054, 7.225, 20.56], [5.281, 5.46, 18.988], [-0.001, 5.435, 18.909], [6.529, 1.833, 15.1], [4.057, 10.597, 18.371], [4.827, 1.953, 18.806], [9.222, 7.223, 18.323], [0.223, 1.969, 21.035], [6.913, 1.972, 22.566], [3.162, 6.906, 11.199], [-0.031, 9.035, 18.877], [6.682, 8.976, 17.253], [2.37, 3.479, 14.11], [1.658, 8.971, 22.566], [-0.239, 0.32, 16.818], [6.582, 7.223, 20.756], [1.335, 10.721, 20.75], [1.208, 5.275, 17.082], [-0.232, 3.692, 16.869], [1.395, 2.035, 15.127], [9.351, 5.476, 22.512], [4.216, 3.838, 18.35], [9.353, 8.972, 22.507], [8.059, 7.221, 22.14], [4.053, 3.728, 20.561], [9.305, 7.224, 20.551], [6.911, 5.473, 22.569], [2.803, 3.719, 22.145], [8.059, 10.722, 22.136], [5.47, 1.972, 21.044], [9.308, 10.724, 20.551], [2.805, 10.719, 22.142], [5.342, 8.995, 18.92], [0.767, 9.297, 13.611], [-0.017, 1.956, 18.917], [4.237, 7.163, 18.423], [2.805, 7.219, 22.145], [5.471, 8.974, 21.044], [1.049, 2.015, 17.048], [4.884, 1.162, 12.659], [2.987, 5.761, 17.848], [1.211, 9.177, 17.284], [6.872, 5.916, 16.091], [5.433, 7.301, 16.811], [8.096, 7.639, 16.659], [7.972, 8.968, 18.799], [8.662, 0.757, 14.866], [6.825, 9.541, 14.208], [7.716, 4.504, 12.453], [5.091, 0.348, 14.574], [2.276, 0.514, 17.643], [0.074, 0.527, 12.937]]}, "run_times": ["melt and quench of 2 cells with the learned potential PET-MAD, 64 runs (154 atoms): 2,233 to 4,545 s each on 4 vCPUs (AMD EPYC, Intel Xeon).", "r²SCAN relaxation, 128 runs (154 atoms): 103 to 852 s each on 16 vCPUs (AMD EPYC, Intel Xeon).", "HSE06 single point, 4 runs (154 atoms): 422 to 694 s each on 16 vCPUs (AMD EPYC)."]}